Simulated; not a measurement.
{"formula": "AgF2", "space_group": "Pbca", "property": "band gap and magnetic moments under pressure", "method": {"name": "r²SCAN, from cells of slightly less and more volume with the shape and atoms relaxed, at 0 K", "program": "dft", "known_error": "In our tests of r²SCAN on nine mostly stiff crystals without moments, the gap's dE/d ln V was on average 1.0 eV from the measured one and its dE/dP 7 meV per GPa, though a soft crystal's error per GPa can be many times that, and those tests say nothing of a magnet's slopes."}, "notes": ["The remaining notes are on the crystal's structure and ground state.", "r²SCAN can choose the wrong magnetic order, or give one to a crystal that really has none."], "caution": "Some of these results are doubtful; see the notes after them.", "structure": {"cell": {"a": 5.145, "b": 5.622, "c": 5.782}, "sites": [["Ag", "4a", 0, 0, 0], ["F", "8c", 0.1872, 0.1978, 0.37]], "relaxed_in": "r²SCAN", "starting_structure": "a measured one from the Crystallography Open Database"}, "values": {"gap_slope_with_pressure_meV_per_GPa": -25.0, "gap_slope_with_log_volume_eV": 1.37, "least_direct_gap_slope_with_log_volume_eV": 0.88, "log_moment_slope_with_log_volume": -0.11, "hydrostatic_bulk_modulus_GPa": 54.9}, "ground_state": {"method": "r²SCAN", "program": "dft", "energy_above_hull_meV_per_atom": 0, "band_gap_eV": 0.74, "magnetic_order": "antiferromagnetic"}, "notes_on_the_results": {"notes": ["With 2% less and more volume (steps of 0.02 in ln V), and the shape and atoms relaxed, in the same magnetic order, the pressure changes by +1.19 and −1.01 GPa, which is a bulk modulus of 54.9 GPa. Each 1% of volume changes a by 0.25%, b by 0.15% and c by 0.60%.", "The r²SCAN gap changes by −29 meV when squeezed and by +26 meV when stretched, so dE/d ln V is 1.37 eV and dE/dP is −25.0 meV per GPa.", "The least direct gap changes by −19 meV when squeezed and by +16 meV when stretched, so its dE/d ln V is 0.88 eV and its dE/dP is −16.1 meV per GPa.", "The integral of the spin density's size, which is 0.25 μB per atom, changes by +0.15% when squeezed and by −0.30% when stretched, so d ln m/d ln V is −0.11.", "A slope of under 1 eV in the volume is within the method's error, so even its sign is unsure.", "The remaining notes are on the crystal's structure and ground state.", "Without a U, the gap in r²SCAN of a compound with moments on an open d shell can be several times too narrow."]}, "run_times": {"this_property": ["r²SCAN relaxation in a fixed cell, 8 runs (12 atoms, 240 k-points, spin-polarised): from 13 s (1 step) to 33 s (4 steps) on 16 vCPUs, summing to 2.9 min.", "r²SCAN single point with band energies, 3 runs (12 atoms, 240 k-points, spin-polarised): from 13 s (bands at 86 k-points) to 15 s (bands at 78 k-points) on 16 vCPUs, summing to 42 s.", "Together these used 57 vCPU-minutes."]}}